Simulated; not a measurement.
{"formula": "Pd2Al", "space_group": "Pnma", "property": "formation and cohesive energy", "units": {"formation energy": "eV per atom", "cohesive energy": "eV per atom"}, "notes": ["These energies are for 0 K, without zero-point motion, and without spin–orbit coupling unless their method names it.", "The starting structure is a calculated one from the Materials Project, with 12 atoms in the primitive cell.", "A method without structure_from relaxed the crystal itself. Its time sums all of its runs on this crystal, with any search of magnetic orders. A method with structure_from starts from that ground state, whose runs its time leaves out, and so does one with relaxed_again_from, which then relaxes the crystal by its own method. Runs on elements and free atoms, which many crystals share, are mostly left out too. Machines differ, so like runs' times can differ severalfold. K-points are counted before symmetry."], "calculated": {"learned potentials": [{"method": "MACE-MPA-0 (a learned potential that was trained on PBE), at its own relaxed structure and not DFT's", "program": "UPET 0.3.1; MACE 0.3.16; ASE 3.30", "values": {"formation energy": -0.833}, "vCPU_hours": 0.43, "longest_run": "The learned potentials MACE-MPA-0, PET-MAD, PET-OMat and PET-OMATPES, relaxation in each (28 atoms): 41 s on 4 vCPUs (AMD EPYC)", "time_is_shared_with": ["PET-MAD", "PET-OMATPES", "PET-OMat"]}, {"method": "PET-MAD (a learned potential that was trained on r²SCAN), at its own relaxed structure and not DFT's", "program": "UPET 0.3.1; MACE 0.3.16; ASE 3.30", "values": {"formation energy": -0.84}, "vCPU_hours": 0.43, "longest_run": "The learned potentials MACE-MPA-0, PET-MAD, PET-OMat and PET-OMATPES, relaxation in each (28 atoms): 41 s on 4 vCPUs (AMD EPYC)", "time_is_shared_with": ["PET-OMATPES", "PET-OMat", "MACE-MPA-0"]}, {"method": "PET-OMat (a learned potential that was trained on PBE), at its own relaxed structure and not DFT's", "program": "UPET 0.3.1; MACE 0.3.16; ASE 3.30", "values": {"formation energy": -0.832}, "vCPU_hours": 0.43, "longest_run": "The learned potentials MACE-MPA-0, PET-MAD, PET-OMat and PET-OMATPES, relaxation in each (28 atoms): 41 s on 4 vCPUs (AMD EPYC)", "time_is_shared_with": ["PET-MAD", "PET-OMATPES", "MACE-MPA-0"]}, {"method": "PET-OMATPES (a learned potential that was trained on r²SCAN), at its own relaxed structure and not DFT's", "program": "UPET 0.3.1; MACE 0.3.16; ASE 3.30", "values": {"formation energy": -0.841}, "vCPU_hours": 0.43, "longest_run": "The learned potentials MACE-MPA-0, PET-MAD, PET-OMat and PET-OMATPES, relaxation in each (28 atoms): 41 s on 4 vCPUs (AMD EPYC)", "time_is_shared_with": ["PET-MAD", "PET-OMat", "MACE-MPA-0"]}], "the local density approximation": [{"method": "LDA", "program": "our DFT code", "notes": ["Its PAW files were made for PBE, and in tests two programs' LDA formation energies typically differed by 0.01 eV per atom, and by 0.02 in oxides."], "values": {"formation energy": -0.869}, "vCPU_hours": 0.26, "longest_run": "Our DFT code, LDA single point (12 atoms, 540 k-points): 36 s on 4 vCPUs (AMD EPYC)"}], "GGAs": [{"method": "AM05", "program": "VASP 6.6.1", "values": {"formation energy": -0.843}}, {"method": "BLYP", "program": "our DFT code", "notes": ["Its formation energy is from fcc Pd (space group Fm-3m, ferromagnetic in BLYP, unlike the real metal) and fcc Al (space group Fm-3m)."], "values": {"formation energy": -0.818}, "vCPU_hours": 0.27, "longest_run": "Our DFT code, BLYP single point with band energies (12 atoms, 240 k-points, bands at 212 k-points): 34 s on 16 vCPUs (AMD EPYC)"}, {"method": "PBE", "program": "VASP 6.6.1", "notes": ["Its formation energy is from fcc Pd (space group Fm-3m, ferromagnetic in PBE, unlike the real metal) and fcc Al (space group Fm-3m)."], "values": {"formation energy": -0.822}}, {"method": "PBE", "program": "our DFT code", "values": {"formation energy": -0.82}, "vCPU_hours": 0.15, "longest_run": "Our DFT code, PBE single point (12 atoms, 504 k-points): 25 s on 4 vCPUs (AMD EPYC)"}, {"method": "PBEsol", "program": "our DFT code", "values": {"formation energy": -0.844}, "vCPU_hours": 0.32, "longest_run": "Our DFT code, PBEsol single point (12 atoms, 540 k-points): 36 s on 4 vCPUs (AMD EPYC)"}, {"method": "PBEsol", "program": "VASP 6.6.1", "values": {"formation energy": -0.848}, "notes_on_the_results": {"notes": ["Its formation energy is from fcc Pd (space group Fm-3m, ferromagnetic in PBEsol, unlike the real metal) and fcc Al (space group Fm-3m)."]}}, {"method": "revPBE", "program": "our DFT code", "values": {"formation energy": -0.808}, "vCPU_hours": 0.27, "longest_run": "Our DFT code, revPBE single point (12 atoms, 490 k-points): 31 s on 4 vCPUs (AMD EPYC)", "notes_on_the_results": {"notes": ["Its formation energy is from fcc Pd (space group Fm-3m, ferromagnetic in revPBE, unlike the real metal) and fcc Al (space group Fm-3m)."]}}, {"method": "RPBE", "program": "our DFT code", "notes": ["Its formation energy is from fcc Pd (space group Fm-3m, ferromagnetic in RPBE, unlike the real metal) and fcc Al (space group Fm-3m)."], "values": {"formation energy": -0.802}, "vCPU_hours": 0.29, "longest_run": "Our DFT code, RPBE single point (12 atoms, 490 k-points): 35 s on 4 vCPUs (AMD EPYC)"}], "GGAs with dispersion forces": [{"method": "BEEF-vdW", "program": "VASP 6.6.1", "values": {"formation energy": -0.79}, "notes_on_the_results": {"notes": ["Its formation energy is from fcc Pd (space group Fm-3m, ferromagnetic in BEEF-vdW, unlike the real metal) and fcc Al (space group Fm-3m)."]}}, {"method": "optB86b-vdW", "program": "VASP 6.6.1", "values": {"formation energy": -0.826}, "notes_on_the_results": {"notes": ["Its formation energy is from fcc Pd (space group Fm-3m, ferromagnetic in optB86b-vdW, unlike the real metal) and fcc Al (space group Fm-3m)."]}}, {"method": "optB88-vdW", "program": "VASP 6.6.1", "values": {"formation energy": -0.826}, "notes_on_the_results": {"notes": ["Its formation energy is from fcc Pd (space group Fm-3m, ferromagnetic in optB88-vdW, unlike the real metal) and fcc Al (space group Fm-3m)."]}}, {"method": "PBE+D3", "program": "our DFT code", "values": {"formation energy": -0.841}, "vCPU_hours": 0.26, "longest_run": "Our DFT code, PBE+D3 single point (12 atoms, 540 k-points): 32 s on 4 vCPUs (AMD EPYC)"}, {"method": "rev-vdW-DF2", "program": "VASP 6.6.1", "values": {"formation energy": -0.831}, "notes_on_the_results": {"notes": ["Its formation energy is from fcc Pd (space group Fm-3m, ferromagnetic in rev-vdW-DF2, unlike the real metal) and fcc Al (space group Fm-3m)."]}}, {"method": "revPBE+D3", "program": "our DFT code", "values": {"formation energy": -0.849}, "vCPU_hours": 0.3, "longest_run": "Our DFT code, revPBE+D3 single point (12 atoms, 540 k-points): 28 s on 4 vCPUs (AMD EPYC)"}, {"method": "rVV10", "program": "VASP 6.6.1", "values": {"formation energy": -0.782}, "notes_on_the_results": {"notes": ["Its formation energy is from fcc Pd (space group Fm-3m, ferromagnetic in rVV10, unlike the real metal) and fcc Al (space group Fm-3m)."]}}, {"method": "vdW-DF-cx", "program": "VASP 6.6.1", "values": {"formation energy": -0.832}}, {"method": "vdW-DF2", "program": "VASP 6.6.1", "values": {"formation energy": -0.761}, "notes_on_the_results": {"notes": ["Its formation energy is from fcc Pd (space group Fm-3m, ferromagnetic in vdW-DF2, unlike the real metal) and fcc Al (space group Fm-3m)."]}}, {"method": "vdW-DF3-opt2", "program": "VASP 6.6.1", "values": {"formation energy": -0.833}, "notes_on_the_results": {"notes": ["Its formation energy is from fcc Pd (space group Fm-3m, ferromagnetic in vdW-DF3-opt2, unlike the real metal) and fcc Al (space group Fm-3m)."]}}, {"method": "BEEF-vdW, with its ensemble's spread", "program": "VASP 6.6.1", "relaxed_again_from": "r²SCAN", "uncertainty_of_the_calculation": {"formation energy": 0.08}, "values": {"formation energy": -0.79}}], "meta-GGAs": [{"method": "LAK", "program": "VASP 6.6.1", "notes": ["Its formation energy is from fcc Pd (space group Fm-3m, ferromagnetic in LAK, unlike the real metal) and fcc Al (space group Fm-3m)."], "values": {"formation energy": -0.7}}, {"method": "MS2", "program": "VASP 6.6.1", "values": {"formation energy": -0.842}, "notes_on_the_results": {"notes": ["Its formation energy is from fcc Pd (space group Fm-3m, ferromagnetic in MS2, unlike the real metal) and fcc Al (space group Fm-3m)."]}}, {"method": "OFR2", "program": "VASP 6.6.1", "notes": ["In our tests this functional took one or more elements, which it isn't run on, to energies that seem too low by over 0.1 eV per atom. A compound could do the same."], "values": {"formation energy": -0.812}, "notes_on_the_results": {"notes": ["Its formation energy is from fcc Pd (space group Fm-3m, ferromagnetic in OFR2, unlike the real metal) and fcc Al (space group Fm-3m)."]}}, {"method": "revTPSS", "program": "VASP 6.6.1", "notes": ["In our tests this functional took one or more elements, which it isn't run on, to energies that seem too low by over 0.1 eV per atom. A compound could do the same."], "values": {"formation energy": -0.828}, "notes_on_the_results": {"notes": ["Its formation energy is from fcc Pd (space group Fm-3m, ferromagnetic in revTPSS, unlike the real metal) and fcc Al (space group Fm-3m)."]}}, {"method": "r²SCAN", "program": "our DFT code", "values": {"formation energy": -0.828, "cohesive energy": 4.76}, "vCPU_hours": 0.14, "longest_run": "Our DFT code, r²SCAN relaxation (12 atoms, 240 k-points, 5 steps): 28 s on 4 vCPUs (Intel Xeon 6975P-C)", "notes_on_the_results": {"notes": ["Its formation energy is from fcc Pd (space group Fm-3m, ferromagnetic in r²SCAN, unlike the real metal; the moments lower it by about 10 meV per atom) and fcc Al (space group Fm-3m)."]}}, {"method": "r²SCAN", "program": "VASP 6.6.1", "values": {"formation energy": -0.83, "cohesive energy": 4.76}, "notes_on_the_results": {"notes": ["Its formation energy is from fcc Pd (space group Fm-3m, ferromagnetic in r²SCAN, unlike the real metal; the moments lower it by about 10 meV per atom) and fcc Al (space group Fm-3m)."]}}, {"method": "r²SCAN", "program": "ABINIT 10.8.3", "values": {"formation energy": -0.814}, "notes_on_the_results": {"notes": ["Its formation energy is from fcc Pd (space group Fm-3m, ferromagnetic in r²SCAN, unlike the real metal; the moments lower it by about 10 meV per atom) and fcc Al (space group Fm-3m)."]}}, {"method": "r²SCAN+D3", "program": "our DFT code", "values": {"formation energy": -0.839}, "vCPU_hours": 0.26, "longest_run": "Our DFT code, r²SCAN+D3 single point (12 atoms, 210 k-points, spin-polarised, light settings): 27 s on 4 vCPUs (AMD EPYC)", "notes_on_the_results": {"notes": ["Its formation energy is from fcc Pd (space group Fm-3m, ferromagnetic in r²SCAN+D3, unlike the real metal; the moments lower it by about 10 meV per atom) and fcc Al (space group Fm-3m)."]}}, {"method": "r²SCAN+D4", "program": "our DFT code", "values": {"formation energy": -0.839}, "vCPU_hours": 0.34, "longest_run": "Our DFT code, r²SCAN+D4 single point (12 atoms, 210 k-points, spin-polarised, light settings): 38 s on 4 vCPUs (AMD EPYC)", "notes_on_the_results": {"notes": ["Its formation energy is from fcc Pd (space group Fm-3m, ferromagnetic in r²SCAN+D4, unlike the real metal; the moments lower it by about 10 meV per atom) and fcc Al (space group Fm-3m)."]}}, {"method": "r²SCAN+rVV10", "program": "our DFT code", "values": {"formation energy": -0.824, "cohesive energy": 5.04}, "vCPU_hours": 0.42, "longest_run": "Our DFT code, r²SCAN+rVV10 relaxation (12 atoms, 540 k-points, 4 steps): 38 s on 16 vCPUs (Intel Xeon)", "notes_on_the_results": {"notes": ["Its formation energy is from fcc Pd (space group Fm-3m, ferromagnetic in r²SCAN+rVV10, unlike the real metal; the moments lower it by about 10 meV per atom) and fcc Al (space group Fm-3m)."]}}, {"method": "r²SCAN-L", "program": "VASP 6.6.1", "notes": ["In our tests this functional took one or more elements, which it isn't run on, to energies that seem too low by over 0.1 eV per atom. A compound could do the same."], "values": {"formation energy": -0.775}, "notes_on_the_results": {"notes": ["Its formation energy is from fcc Pd (space group Fm-3m, ferromagnetic in r²SCAN-L, unlike the real metal) and fcc Al (space group Fm-3m)."]}}, {"method": "SCAN", "program": "VASP 6.6.1", "notes": ["Its formation energy is from fcc Pd (space group Fm-3m, ferromagnetic in SCAN, unlike the real metal) and fcc Al (space group Fm-3m)."], "values": {"formation energy": -0.922}}], "hybrid functionals": [{"method": "B3LYP", "program": "our DFT code", "values": {"formation energy": -0.974}, "vCPU_hours": 4.7, "longest_run": "Our DFT code, B3LYP relaxation (12 atoms, 90 k-points, 6 steps): 5.9 min on 16 vCPUs (Intel Xeon)", "notes_on_the_results": {"notes": ["Its formation energy is from fcc Pd (space group Fm-3m, ferromagnetic in the lowest state that our search found in B3LYP, unlike the real metal) and fcc Al (space group Fm-3m)."]}}, {"method": "HSE06", "program": "our DFT code", "notes": ["Its formation energy is from fcc Pd (space group Fm-3m, ferromagnetic in the lowest state that our search found in HSE06, unlike the real metal; the moments lower it by about 50 meV per atom) and fcc Al (space group Fm-3m)."], "values": {"formation energy": -0.976}, "vCPU_hours": 2.3, "longest_run": "Our DFT code, HSE06 relaxation (12 atoms, 90 k-points, 5 steps): 2.9 min on 16 vCPUs (AMD EPYC)"}, {"method": "HSE06", "program": "VASP 6.6.1", "notes": ["Its formation energy is from fcc Pd (space group Fm-3m, ferromagnetic in the lowest state that our search found in HSE06, unlike the real metal; the moments lower it by about 50 meV per atom) and fcc Al (space group Fm-3m)."], "values": {"formation energy": -0.971}}, {"method": "HSE06+D3", "program": "our DFT code", "values": {"formation energy": -1.006}, "vCPU_hours": 3.3, "longest_run": "Our DFT code, HSE06+D3 relaxation (12 atoms, 90 k-points, 6 steps): 6.2 min on 16 vCPUs (Intel Xeon)", "notes_on_the_results": {"notes": ["Its formation energy is from fcc Pd (space group Fm-3m, ferromagnetic in the lowest state that our search found in HSE06+D3, unlike the real metal; the moments lower it by about 50 meV per atom) and fcc Al (space group Fm-3m)."]}}, {"method": "HSEsol", "program": "our DFT code", "values": {"formation energy": -0.997}, "vCPU_hours": 2.7, "longest_run": "Our DFT code, HSEsol single point (12 atoms, 90 k-points, spin-polarised): 3.7 min on 16 vCPUs (AMD EPYC)", "notes_on_the_results": {"notes": ["Its formation energy is from fcc Pd (space group Fm-3m, ferromagnetic in the lowest state that our search found in HSEsol, unlike the real metal) and fcc Al (space group Fm-3m)."]}}, {"method": "PBE0", "program": "our DFT code", "values": {"formation energy": -1.002}, "vCPU_hours": 4.3, "longest_run": "Our DFT code, PBE0 relaxation (12 atoms, 90 k-points, 5 steps): 7.2 min on 16 vCPUs (Intel Xeon)", "notes_on_the_results": {"notes": ["Its formation energy is from fcc Pd (space group Fm-3m, ferromagnetic in the lowest state that our search found in PBE0, unlike the real metal) and fcc Al (space group Fm-3m)."]}}, {"method": "r²SCAN0", "program": "our DFT code", "values": {"formation energy": -1.011}, "vCPU_hours": 4.7, "longest_run": "Our DFT code, r²SCAN0 single point (12 atoms, 90 k-points, spin-polarised): 5.8 min on 16 vCPUs (AMD EPYC)", "notes_on_the_results": {"notes": ["Its formation energy is from fcc Pd (space group Fm-3m, ferromagnetic in the lowest state that our search found in r²SCAN0, unlike the real metal) and fcc Al (space group Fm-3m)."]}}, {"method": "r²SCANh", "program": "our DFT code", "values": {"formation energy": -0.904}, "vCPU_hours": 4.4, "longest_run": "Our DFT code, r²SCANh relaxation (12 atoms, 90 k-points, 4 steps): 9.0 min on 16 vCPUs (Intel Xeon)", "notes_on_the_results": {"notes": ["Its formation energy is from fcc Pd (space group Fm-3m, ferromagnetic in the lowest state that our search found in r²SCANh, unlike the real metal) and fcc Al (space group Fm-3m)."]}}], "the RPA": [{"method": "RPA", "program": "VASP 6.6.1", "structure_from": "r²SCAN", "uncertainty_of_the_calculation": {"formation energy": 0.03, "cohesive energy": 0.08}, "notes": ["The RPA's orbitals, r²SCAN's and not PBEsol's, were chosen here partly because they matched measured energies and volumes slightly better, in tests that may have included this crystal."], "values": {"formation energy": -0.85, "cohesive energy": 4.31}}]}, "without_a_value": [{"methods": ["AFQMC on cohesion, on r²SCAN in our DFT code"], "why": "Our set-up doesn't run it: This set-up of AFQMC has no energy for a free atom of Pd."}, {"methods": ["diffusion Monte Carlo on cohesion, on r²SCAN in our DFT code"], "why": "Our set-up doesn't run it: As it's set up here, diffusion Monte Carlo takes only an insulator without moments, and this crystal isn't one."}]}